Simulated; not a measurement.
{"material": "amorphous Al₄₁Si₂₉Ge₁₈B₁₂ oxide", "family": "silicate glasses and oxynitrides", "design": {"base": "Al", "second": "Si", "second_percent": 29, "third": "B", "third_percent": 12, "fourth": "Ge", "fourth_percent": 18, "nitrogen": 0}, "nominal_atomic_percent": {"Al": 14.99, "B": 4.39, "Ge": 6.58, "O": 63.44, "Si": 10.6}, "method": "The learned potential PET-MAD-S 1.6 cooled 6 melts of about 101 atoms (starting temperature 3900 to 4400 K) at 110 to 120 K/ps, with its pressure corrected to DFT's, to 45% of their starting temperature, and then to 300 K in a few ps. r²SCAN+rVV10 then relaxed each glass's atoms and volume at 0 K. Springs kept the hot anions from pairing. So fast a quench leaves more disorder than a real glass has, and the composition may really crystallise or unmix. VASP then calculated the cells in r²SCAN+rVV10 at one k-point, without spin. A cell counts as relaxed if no force is over 0.15 eV/Å. A learned potential proposes how the ions follow a strain or a field, and directions in which it slides are pinned. That can leave one cell's modulus a fifth too high. The moduli are Voigt's averages, an upper bound. Neighbours are counted within 1.32 times the cation's usual distance to its three nearest anions, and their means are over the cations. The mean bond length averages each kind of bond's median. The formation energy is from the elements' crystals and molecules, whose runs had their own cutoff and k-meshes, with no correction. The electrons' responses are plain r²SCAN's. The spectrum is of independent electrons on a finer mesh, with the empty bands raised by HSE06's shift. Tauc's line is fitted where α is 30,000 to 200,000 per cm, and no gap is given where it ends well below the cells' lowest transitions. The index is at 633 nm, from ε∞ in a finite field, with that spectrum's dispersion.", "check_against_measurements": {"summary": "Against measurements on dense films and bulk glasses of oxides and oxynitrides, this method's mean error, and its root-mean-square error in a change, were: density 1% low and 5% (45 cases); Young's modulus 18% low and 21% (29 cases); index 1% high and 3% (34 cases); dielectric constant κ 3% low and 37% (76 cases); Tauc gap 13% low and 23% (31 cases, and 1 with no value). Over amorphous materials of all sorts, they were 1% high and 2% for 50 bond lengths, and 1% high and 13% for 53 coordination numbers. No formation energy or thermal conductivity was compared.", "properties": {"density": {"bar": "met", "least_change_taken_as_resolved": "12%"}, "Young's modulus": {"bar": "missed, with an error in a change of 21% (23% among films), against a bar of 11% and 64% for predicting no change", "least_change_taken_as_resolved": "26%"}, "refractive index": {"bar": "missed, with an error in a change of 4.1% among films, against a bar of 3.5% and 19% for predicting no change", "least_change_taken_as_resolved": "7%"}, "dielectric constant κ": {"bar": "missed, with an error in a change of 37% (45% among films), against a bar of 15% and 90% for predicting no change", "least_change_taken_as_resolved": "45%"}, "Tauc gap": {"bar": "missed, with an error in a change of 23%, against a bar of 9% and 39% for predicting no change", "least_change_taken_as_resolved": "26%"}, "mean bond length": {"bar": "missed, with an error in a change of 2.7% among films, against a bar of 2% and 22% for predicting no change", "least_change_taken_as_resolved": "4%"}, "mean coordination number": {"bar": "missed, with an error in a change of 13% (15% among films), against a bar of 10% and 69% for predicting no change", "least_change_taken_as_resolved": "17%"}}}, "density_g_per_cm3": {"mean": 2.822, "standard_error": 0.041, "cells": 6}, "youngs_modulus_gpa": {"mean": 74.686, "standard_error": 2.767, "cells": 6}, "refractive_index": {"mean": 1.574, "standard_error": 0.011, "cells": 4}, "static_dielectric_constant": {"mean": 6.029, "standard_error": 0.309, "cells": 4}, "tauc_gap_ev": {"mean": 5.196, "standard_error": 0.115, "cells": 4}, "mean_coordination": {"mean": 4.027, "standard_error": 0.018, "cells": 6}, "mean_bond_length_angstrom": {"mean": 1.697, "standard_error": 0.002, "cells": 6}, "formation_energy_ev_per_atom": {"mean": -2.725, "standard_error": 0.011, "cells": 6}, "reuss_lower_bound_on_youngs_modulus_gpa": 62.564, "neighbours": {"Al": {"O": {"number": 4.319, "median_distance_angstrom": 1.79}}, "B": {"O": {"number": 3.037, "median_distance_angstrom": 1.372}}, "Ge": {"O": {"number": 4.075, "median_distance_angstrom": 1.751}}, "O": {"Al": {"number": 1.021, "median_distance_angstrom": 1.79}, "B": {"number": 0.213, "median_distance_angstrom": 1.372}, "Ge": {"number": 0.423, "median_distance_angstrom": 1.751}, "Si": {"number": 0.665, "median_distance_angstrom": 1.624}}, "Si": {"O": {"number": 4.0, "median_distance_angstrom": 1.624}}}, "spectrum": {"note": "Near and below the gap it includes the defect states that so fast a quench leaves.", "photon_energy_ev": [4.2, 4.7, 5.2, 5.7, 6.2, 6.7, 7.2, 7.7, 8.2], "epsilon_2": [0.0, 0.001, 0.005, 0.036, 0.112, 0.236, 0.401, 0.531, 0.663]}, "notes_on_the_results": {"remarks": ["HSE06's highest filled and lowest empty levels at Γ, which may be a defect's, lie 5.53, 5.34, 5.00, 4.56 eV apart in the cells. It puts the six levels on each side of the gap 1.31 eV further apart, on average, than r²SCAN does.", "Tauc's line is fitted to the cells' mean r²SCAN spectrum of independent electrons, raised by that much, where α is 30,000 to 200,000 cm⁻¹. α first reaches 10,000 cm⁻¹ at 5.90 eV and 100,000 cm⁻¹ at 7.50 eV.", "The cells' own indices are 1.557, 1.602, 1.584, 1.554, and those cells' mean density is 2.829 g/cm³."]}, "run_times": ["melt and quench on the learned potential PET-MAD-S 1.6 (with VASP's single points, to correct its pressure), 6 runs (99 to 104 atoms): 7,274 to 12,871 s each on 4 vCPUs (AMD EPYC).", "r²SCAN+rVV10 relaxation in VASP, 6 runs (99 to 104 atoms): 448 to 784 s each on 16 vCPUs (AMD EPYC, Intel Xeon).", "r²SCAN response to a field in VASP, 4 runs (99 to 104 atoms): 803 to 2,309 s each on 16 vCPUs (AMD EPYC, Intel Xeon).", "r²SCAN response to a field in VASP (again, by damped steps, as the Born charges had missed their sum rule), 3 runs (99 to 104 atoms): 2,017 to 2,819 s each on 16 vCPUs (AMD EPYC).", "r²SCAN+rVV10 force constants in VASP, 4 runs (99 to 104 atoms): 982 to 1,820 s each on 16 vCPUs (AMD EPYC, Intel Xeon).", "r²SCAN+rVV10 elastic constants in VASP, 6 runs (99 to 104 atoms): 1,497 to 3,543 s each on 16 vCPUs (AMD EPYC, Intel Xeon).", "HSE06 levels in VASP, 4 runs (99 to 104 atoms): 156 to 200 s each on 16 vCPUs (AMD EPYC, Intel Xeon).", "r²SCAN optical spectrum in VASP, 4 runs (99 to 104 atoms): 503 to 782 s each on 16 vCPUs (AMD EPYC)."]}